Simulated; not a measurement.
{"formula": "Re2O4Cl5", "space_group": "P-1", "property": "effective masses", "method": {"name": "r²SCAN+rVV10 without spin–orbit coupling or phonons, as the bare bands' conductivity masses, averaged over each edge's carriers at 300 K", "program": "The DFT code and BoltzTraP2 26.3.1"}, "notes": ["A carrier's mass is the harmonic mean over directions.", "The distance to the next band is the least at one k-point, among the states within 0.1 eV of the edge.", "Spin–orbit coupling on its heavy atoms can change the masses markedly.", "The moments are held in their order, which a real crystal may have lost at 300 K. Another order, even of nearly the same energy, can halve or double a heavy mass.", "Values are capped at 50 mₑ. A heavier mass is only rough, and the interpolation's noise can make it far too light.", "The remaining notes are on the crystal's structure and ground state.", "r²SCAN+rVV10 can choose the wrong magnetic order, or give one to a crystal that really has none."], "caution": "Some of these results are doubtful; see the notes after them.", "values": {"electron_mass_mₑ": "over 50", "electron_masses_by_direction_mₑ": {"at 5° from a": "over 50", "at 18° from the normal to the ab plane": "over 50", "at 21° from [1−1−1]": "over 50"}, "electron_density_of_states_mass_mₑ": 19, "effective_density_of_conduction_states_at_300_K_per_cm3": 2.1e+21, "distance_to_the_next_conduction_band_of_its_spin_eV": 0.02, "hole_mass_mₑ": 49, "hole_masses_by_direction_mₑ": {"at 2° from [01−1]": 19, "at 4° from a": "over 50", "at 14° from [1−1−1]": "over 50"}, "hole_density_of_states_mass_mₑ": 18, "effective_density_of_valence_states_at_300_K_per_cm3": 1.9e+21, "distance_to_the_next_valence_band_of_its_spin_eV": 0.0}, "structure": {"cell": {"a": 5.409, "b": 8.745, "c": 10.932, "alpha": 67.88, "beta": 79.45, "gamma": 78.21}, "sites": [["Re", "2i", 0.1594, 0.1048, 0.1915], ["Re", "2i", 0.2954, 0.598, 0.645], ["O", "2i", 0.0329, 0.5622, 0.6036], ["O", "2i", 0.2086, 0.7525, 0.713], ["O", "2i", 0.4177, 0.0107, 0.1262], ["O", "2i", 0.5006, 0.6645, 0.5056], ["Cl", "2i", 0.0666, 0.1125, 0.7019], ["Cl", "2i", 0.0944, 0.8037, 0.9754], ["Cl", "2i", 0.2596, 0.3713, 0.1158], ["Cl", "2i", 0.2797, 0.067, 0.3918], ["Cl", "2i", 0.4705, 0.3664, 0.7886]], "relaxed_in": "r²SCAN+rVV10", "starting_structure": "a calculated one from the Materials Project"}, "ground_state": {"method": "r²SCAN+rVV10", "program": "dft", "energy_above_hull_meV_per_atom": 4, "magnetic_order": "antiferromagnetic"}, "notes_on_the_results": {"notes": ["Electrons: 190 mₑ at 5° from a, 660 at 18° from the normal to the ab plane and 1000 at 21° from [1−1−1], with a harmonic mean of 390. Their density-of-states mass, with all bands and valleys, is 19.3 mₑ. At the edge's own wavevector, the next band of its spin lies 0.04 eV higher. Among the states within 0.1 eV of the edge, that vertical distance falls to about 0.02 eV.", "Holes: 18.6 mₑ at 2° from [01−1], 140 at 4° from a and 2000 at 14° from [1−1−1], with a harmonic mean of 49.0. Their density-of-states mass, with all bands and valleys, is 17.8 mₑ. At the edge's own wavevector, the next band of its spin lies 0.01 eV lower. Among the states within 0.1 eV of the edge, that vertical distance falls to zero.", "The gap of these bands, 1.26 eV, is well under HSE06's, 2.27, so their edges may be other states than the real ones, or have other shapes.", "The magnetic cell is twice as large as the crystal's primitive cell. That folds the bands, so the next band can be the same one, brought from another wavevector.", "The remaining notes are on the crystal's structure and ground state.", "Where a spin is spread over several atoms, as here, the gap in r²SCAN+rVV10 was typically about half of HSE06's in our tests."], "on_the_method": {"known_error": "We have no test on magnets or on crystals of molecules or on bands as narrow as its electrons' and holes', whose masses depend strongly on the functional, and whose real carriers often hop as small polarons."}}, "run_times": {"this_property": ["r²SCAN+rVV10 single point with band energies, 5 runs (44 atoms, 48 k-points, spin-polarised): from 2.4 min (bands at 38 k-points) to 15 min (bands at 320 k-points) on 16 vCPUs (Intel Xeon), summing to 31 min.", "BoltzTraP2, band interpolation and Boltzmann transport (44 atoms, 12 bands, 38 irreducible k-points): 3 s on 4 vCPUs (AMD EPYC).", "Together these used 8.3 vCPU-hours."]}}